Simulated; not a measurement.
{"formula": "SrCoNiGe2", "space_group": "I-4m2", "property": "electric field gradients and quadrupole couplings", "method": {"name": "r²SCAN", "program": "our DFT code", "known_error": "In our tests on 74 crystals, none a known magnet or with a U, 83 quadrupole couplings lay typically 10% from the measured ones, but small ones can be far off, and in four salts with nearly degenerate d orbitals Fe's Mössbauer splittings were mostly 1.6 to 3 times too large."}, "notes": ["The gradients are for atoms at rest. Vzz is the tensor's principal value of largest size. A coupling is the size of eQVzz/h, for the isotope's tabulated quadrupole moment Q (Stone, IAEA, INDC(NDS)-0833, 2021).", "The gradient at Ni is less sure than the known error says. In our repeats of gradients over 0.3 × 10²¹ V/m² that passed our other checks, our DFT code's and VASP's sizes differed by over a quarter at 17 of 48 sites of Ni and 12 of 44 of Ir, against 4% of all others.", "The gradients are those of the magnetic state, whose order, uneven filling of the orbitals or slight distortion can give a site a gradient or an asymmetry that the structure's symmetry forbids. Where it makes a site's atoms differ, the largest is given. An NQR line leaves out the hyperfine field of that order, which would split it.", "The remaining notes are on the crystal's structure and ground state.", "r²SCAN can give a metal moments that are too large, or that the real one lacks, and can choose the wrong order."], "caution": "Some of these results are doubtful; see the notes after them.", "structure": {"cell": {"a": 4.111, "c": 10.577}, "sites": [["Sr", "2a", 0, 0, 0], ["Co", "2c", 0, 0.5, 0.25], ["Ni", "2d", 0, 0.5, 0.75], ["Ge", "4e", 0, 0, 0.3584]], "relaxed_in": "r²SCAN", "starting_structure": "a calculated one from the Open Quantum Materials Database"}, "values": {"sites": {"Sr": {"Vzz_1e21_V_per_m2": -2.8, "asymmetry": 0.01, "isotope": "87Sr", "quadrupole_coupling_size_MHz": 20.7, "highest_NQR_line_MHz": 3.44}, "Co": {"Vzz_1e21_V_per_m2": -1.93, "asymmetry": 0.05, "Vzz_axis": "along c", "isotope": "59Co", "quadrupole_coupling_size_MHz": 19.6, "highest_NQR_line_MHz": 4.19}, "Ni": {"Vzz_1e21_V_per_m2": -0.95, "asymmetry": 0.05, "isotope": "61Ni", "quadrupole_coupling_size_MHz": 3.72, "highest_NQR_line_MHz": 1.86}, "Ge": {"Vzz_1e21_V_per_m2": 9.99, "asymmetry": 0.11, "isotope": "73Ge", "quadrupole_coupling_size_MHz": 47.3, "highest_NQR_line_MHz": 7.88}}}, "ground_state": {"method": "r²SCAN", "program": "our DFT code", "energy_above_hull_meV_per_atom": 0, "magnetic_order": "antiferromagnetic"}, "notes_on_the_results": {"notes": ["By Löwdin's projections, Co's d orbitals hold 7.85 electrons, and dxy + dx²−y² − (dxz + dyz)/2 − dz² is −0.14, with z along the axis of Vzz. These counts move charge from anions to cations, so they compare only between sites with like neighbours, and to about 0.03 electron. A positive imbalance makes Vzz more positive, but uneven p orbitals, which aren't counted, often outweigh it.", "At Sr, Ni and Ge, a coarser mesh of k-points may change the gradient by up to a quarter, or by 0.04 × 10²¹ V/m² where it is small."]}, "run_times": {"this_property": ["Our DFT code, r²SCAN single point with electric field gradients, 2 runs (10 atoms, spin-polarised): 96 s (1,024 k-points) and 4.6 min (2,352 k-points) on 16 vCPUs (AMD EPYC).", "Our DFT code, r²SCAN single point (10 atoms, 576 k-points, spin-polarised): 85 s on 16 vCPUs (AMD EPYC).", "Together these used 2.0 vCPU-hours."]}}